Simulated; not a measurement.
{"formula": "FeRh4CuGa2", "space_group": "P4/mmm", "property": "magnetic ground state among collinear orders", "method": {"name": "r²SCAN", "program": "dft", "known_error": "On metals of V to Ni other than oxides and halides in our tests, it told rightly whether a magnet has a net moment or is an antiferromagnet in 82 of 96, made strong magnets' net moments 14% too large on average, and gave moments to 13 of 22 that have no magnetic order. Its competing phases and elements may have used any of our builds. Put on one zero, their energies agreed within 0.13 meV per atom in nine of ten, but about one magnetic run in fifty ended in another state."}, "notes": ["The moments are spins alone, and a site's is that within a sphere whose radius is about 0.4 of its atom's shortest bond.", "Moments that are too large can reverse the polarisation's sign, as they do in iron.", "In our tests r²SCAN made most magnetic metals' net moments too large, a few by over half. A weak moment can be several times too large, and even a large one may not be real."], "caution": "Some of these results are doubtful; see the notes after them.", "values": {"magnetic_order": "ferromagnetic", "kind_of_order_is_decided_in_this_method": true, "net_moment_μB_per_formula_unit": 4.86, "magnetisation_T": 0.54, "site_moments_μB": {"Fe": 3.42, "Rh": 0.4}, "spin_polarisation_at_fermi_level_percent": -23, "list_of_orders": [{"order": "parallel spins", "energy_meV_per_magnetic_atom": 0}, {"order": "spins opposed in none of the Fe–Fe pairs at 4.21 Å and 1/6 at 5.96 Å", "energy_meV_per_magnetic_atom": 13.7}, {"order": "spins opposed in none of the Fe–Fe pairs at 4.21 Å and 1/3 at 5.96 Å", "energy_meV_per_magnetic_atom": 55}, {"order": "spins opposed in all of the Fe–Fe pairs at 4.21 Å and 1/3 at 5.96 Å", "energy_meV_per_magnetic_atom": 122}]}, "structure": {"cell": {"a": 4.21, "c": 5.965}, "sites": [["Fe", "1a", 0, 0, 0], ["Rh", "4i", 0, 0.5, 0.2488], ["Cu", "1d", 0.5, 0.5, 0.5], ["Ga", "1b", 0, 0, 0.5], ["Ga", "1c", 0.5, 0.5, 0]], "relaxed_in": "r²SCAN", "starting_structure": "a calculated one from the Open Quantum Materials Database"}, "ground_state": {"method": "r²SCAN", "program": "dft", "energy_above_hull_meV_per_atom": 0}, "notes_on_the_results": {"notes": ["By their coarse meshes of k-points, the list's energies can be several meV off.", "The polarisation is averaged over about 0.1 eV, and is negative since it favours the minority spin.", "This is the lowest state found from nine collinear starts. The list's distances and energies, per Fe, are from rougher runs with fewer k-points, on the structure relaxed from parallel spins. With the two compared states relaxed and with the full k-points, the best other state of short period (spins opposed in none of the pairs at 4.21 Å and 1/3 at 5.96 Å) lies 59 meV per Fe higher. An order that turns over less often, as with two layers up and two down, or unevenly, as with one spin in four, lies closer to parallel spins, at +21 meV per Fe with the full k-points, but isn't counted as the best other state. The list leaves out further states, from +137 up."]}}